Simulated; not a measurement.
{"formula": "Cu3(PO4)2·H2O", "space_group": "C2/c", "property": "magnetic ground state among collinear orders", "method": {"name": "r²SCAN+U (U = 3 eV on Cu)", "program": "dft", "known_error": "It can choose the wrong order, or give one to a crystal that really has none, and on three antiferromagnets of divalent Cu in our tests, r²SCAN with a U made the strongest coupling 1.3 to 1.9 times the measured one. Its competing phases and elements may have used any of our builds. Put on one zero, their energies agreed within 0.13 meV per atom in nine of ten, but about one magnetic run in fifty ended in another state."}, "notes": ["The moments are spins alone, and a site's is that within a sphere whose radius is about 0.4 of its atom's shortest bond.", "A label such as Cu1 counts that element's sites, in the structure's order.", "In our tests on ten oxides and oxychlorides of divalent Cu, the gap in r²SCAN with a U missed measured ones by 0.4 eV on average, and was from 1.0 too narrow to 0.4 too wide."], "caution": "Some of these results are doubtful; see the notes after them.", "structure": {"cell": {"a": 17.841, "b": 6.198, "c": 12.114, "beta": 103.82}, "sites": [["Cu", "8f", 0.0885, 0.1864, 0.3586], ["Cu", "8f", 0.1133, 0.4136, 0.6775], ["Cu", "8f", 0.2337, 0.0954, 0.8996], ["H", "8f", 0.0308, -0.0087, 0.1369], ["H", "8f", 0.0481, 0.2307, 0.0965], ["P", "8f", 0.0674, 0.322, 0.9032], ["P", "8f", 0.2486, 0.106, 0.6451], ["O", "8f", 0.0187, 0.2624, 0.6235], ["O", "8f", 0.0229, 0.1488, 0.1488], ["O", "8f", 0.0816, 0.4917, 0.3237], ["O", "8f", 0.0964, 0.3827, 0.0273], ["O", "8f", 0.1102, 0.1211, 0.8718], ["O", "8f", 0.1648, 0.1648, 0.626], ["O", "8f", 0.2029, 0.2063, 0.3894], ["O", "8f", 0.2139, 0.4427, 0.2276], ["O", "8f", 0.2425, 0.4048, 0.9257]], "relaxed_in": "r²SCAN+U (U = 3 eV on Cu)", "starting_structure": "a measured one from the Crystallography Open Database"}, "values": {"magnetic_order": "antiferromagnetic", "kind_of_order_is_decided_in_this_method": true, "net_moment_μB_per_formula_unit": 0.0, "site_moments_μB": {"Cu1": [0.74, -0.74], "Cu2": [0.76, -0.76], "Cu3": [0.76, -0.76], "O1": [0.04, -0.04], "O5": [0.05, -0.05, 0.02, -0.02], "O6": [0.03, -0.03], "O7": [0.09, -0.09, 0.0]}, "list_of_orders": [{"order": "the ground state's order (spins opposed in all of the Cu3–Cu3 pairs at 3.04 Å, half of the Cu1–Cu3 pairs at 3.07 Å and all of the Cu1–Cu1 pairs at 3.59 Å)", "energy_meV_per_magnetic_atom": -7.3}, {"order": "spins opposed in all of the Cu3–Cu3 pairs at 3.04 Å, all of the Cu1–Cu3 pairs at 3.07 Å and all of the Cu1–Cu1 pairs at 3.59 Å", "energy_meV_per_magnetic_atom": -6.6}, {"order": "spins opposed in none of the Cu3–Cu3 pairs at 3.04 Å, all of the Cu1–Cu3 pairs at 3.07 Å and all of the Cu1–Cu1 pairs at 3.59 Å", "energy_meV_per_magnetic_atom": -6.4}, {"order": "parallel spins", "energy_meV_per_magnetic_atom": 0}]}, "ground_state": {"method": "r²SCAN+U", "program": "dft", "energy_above_hull_meV_per_atom": 0}, "notes_on_the_results": {"notes": ["By their coarse meshes of k-points, the list's energies can be several meV off.", "Spins are opposed in all of the Cu3–Cu3 pairs at 3.04 Å and in half of the Cu1–Cu3 pairs at 3.07 Å.", "This is the lowest state found from 70 collinear starts. The list's distances and energies, per Cu, are from rougher runs with fewer k-points, on the structure relaxed from parallel spins. With the full k-points, and relaxed only where that promised a gain, this state lies 7.3 meV per Cu below parallel spins. Relaxing this order promised next to no gain, so its structure is the one to which the parallel start relaxed. In rougher runs, whose k-points may differ, another magnetic order lies only 2.9 meV per Cu above the one that is given, and has a gap in r²SCAN+U that is about 0.3 eV narrower. The list leaves out further states, from −6.1 up.", "The electrons with a U may settle in several states, and this is the lowest that a search found in this cell."]}}